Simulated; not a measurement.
{"formula": "Sr3Mn2O7", "space_group": "I4/mmm", "property": "surface energy and band edges", "of": {"face": "(1 0 0)", "termination": "Sr3Mn2O7, with Sr3Mn2O7 at 1.90 Å beneath it as cut"}, "method": {"name": "r²SCAN+U (U = 1.7 eV on Mn) on a slab, with HSE06 for the band edges that are marked so", "program": "dft"}, "notes": ["The cut breaks 26.2 Sr–O (2.59 to 2.70 Å) and 5.2 Mn–O (1.90 Å) bonds per nm², for the two new faces together.", "With a U, the d or f electrons at a face may have several states, and no other was sought.", "The slab is bare and stoichiometric. A learned potential (PET-OMat) chose its cut and starting positions, from which r²SCAN+U relaxed it, with its middle held.", "The remaining notes are on the crystal's structure and ground state.", "In our tests on oxides, the gap in r²SCAN with a U missed measured ones by 0.5 eV on average, and was about as often too wide as too narrow.", "r²SCAN+U can choose the wrong magnetic order, or give one to a crystal that really has none."], "caution": "Some of these results are doubtful; see the notes after them.", "structure": {"cell": {"a": 3.796, "c": 20.078}, "sites": [["Sr", "2a", 0, 0, 0], ["Sr", "4e", 0, 0, 0.1835], ["Mn", "4e", 0, 0, 0.4035], ["O", "2b", 0, 0, 0.5], ["O", "4e", 0, 0, 0.3086], ["O", "8g", 0, 0.5, 0.0957]], "relaxed_in": "r²SCAN+U (U = 1.7 eV on Mn)", "starting_structure": "a calculated one from the Materials Project", "slab": {"atoms": 216, "thickness_A": 17.1, "surface_cell": {"a": 7.59, "b": 20.08, "gamma": 90.0}}}, "values": {"surface_energy_J_per_m2": null, "ionisation_energy_eV": null, "electron_affinity_eV": null}, "ground_state": {"method": "r²SCAN+U", "program": "dft", "energy_above_hull_meV_per_atom": 13, "magnetic_order": "antiferromagnetic"}, "notes_on_the_results": {"notes": ["The slab, or the cell that it's set against, may not have kept the crystal's state of spins and orbitals, since the slab has under a quarter of that cell's gap. So its figures are unreliable, and none is given as a value."], "on_the_method": {"known_error": "None applies, since it gives no value."}}, "run_times": {"this_property": ["The learned potential PET-OMat, first guess at the structure, which DFT may not use (24 atoms): 15 s on 4 vCPUs (AMD EPYC).", "The learned potential PET-OMat, screening and relaxations of candidate slabs, 5 runs: from 10 s (at most 96 atoms) to 4.2 min (at most 96 atoms, 9 faces) on 16 vCPUs, summing to 9.9 min.", "r²SCAN+U relaxation in a fixed cell, 6 runs (spin-polarised, cell with vacuum): from 18 s (48 atoms, 9 k-points, 4 steps) to 6.3 min (216 atoms, 6 k-points, 5 steps) on 16 vCPUs (AMD EPYC), summing to 18 min.", "r²SCAN+U single point, 8 runs (spin-polarised): from 16 s (48 atoms, 9 k-points, cell with vacuum) to 5.2 min (144 atoms, 12 k-points, cell with vacuum) on 16 vCPUs (AMD EPYC), summing to 14 min.", "r²SCAN+U single point (24 atoms, 48 k-points, spin-polarised): 28 s on 4 vCPUs (AMD EPYC).", "r²SCAN+U single point with band energies (72 atoms, 16 k-points, bands at 28 k-points, spin-polarised, cell with vacuum): 2.0 min on 16 vCPUs (AMD EPYC).", "r²SCAN+U single point with band energies (24 atoms, 36 k-points, bands at 1 k-point, spin-polarised): 18 s on 4 vCPUs (AMD EPYC).", "HSE06 single point with band energies (24 atoms, 36 k-points, bands at 1 k-point, spin-polarised): 54 s on 16 vCPUs (AMD EPYC).", "HSE06 single point, 3 runs (spin-polarised, cell with vacuum): from 3.0 min (48 atoms, 9 k-points) to 20 min (96 atoms, 6 k-points) on 16 vCPUs (AMD EPYC), summing to 41 min.", "r²SCAN+U single point with band energies, 2 runs (spin-polarised, cell with vacuum): 11 min (144 atoms, 12 k-points, bands at 17 k-points) and 12 min (216 atoms, 8 k-points, bands at 10 k-points) on 16 vCPUs (AMD EPYC).", "r²SCAN+U single point, 3 runs (spin-polarised, cell with vacuum): from 64 s (144 atoms, 3 k-points) to 9.3 min (216 atoms, 8 k-points) on 16 vCPUs (AMD EPYC), summing to 12 min.", "Together these used 32 vCPU-hours.", "These runs were for 3 cuts of its faces together."]}}